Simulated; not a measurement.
{"formula": "Hf3N4", "space_group": "I-43d", "property": "elastic stiffness", "method": {"name": "r²SCAN, from the stresses under strains of about 1% with the atoms relaxed, at 0 K", "program": "dft", "known_error": "In our tests of r²SCAN on semiconductors and insulators without moments, the bulk modulus was typically 6% from the measured one (167 crystals), and the shear modulus 4%, mostly too high (57)."}, "notes": ["The constants are the independent ones, in Voigt's notation.", "The first three moduli are a polycrystal's, as Hill's means of Reuss's and Voigt's bounds, and they give the sound speeds and the Debye temperature. The hydrostatic bulk modulus is a single crystal's, in the limit of zero pressure. The minimum conductivity is Cahill's estimate of what vibrations alone would carry in the same solid fully disordered, at high temperature, and isn't the crystal's.", "An elastically stable crystal can still have unstable vibrations.", "The values leave out spin–orbit coupling.", "The remaining notes are on the crystal's structure and ground state.", "The measured crystal that matches it was made under high pressure, and may be only metastable at normal pressure.", "A real form can lie above another if it is made at high pressure or temperature. DFT can also misrank two forms, as r²SCAN puts rutile above anatase, and hcp Co above bcc.", "The gap in r²SCAN is typically 20 to 30% too narrow, by our tests.", "With spin–orbit coupling a gap in r²SCAN is usually too narrow, so it needn't be nearer the real one than the gap without."], "caution": "The crystal's structure or ground state is in some doubt; see the notes after the results.", "structure": {"cell": {"a": 6.707}, "sites": [["Hf", "12a", 0.375, 0, 0.25], ["N", "16c", 0.065, 0.065, 0.065]], "relaxed_in": "r²SCAN", "starting_structure": "a measured one from the Crystallography Open Database"}, "values": {"bulk_modulus_GPa": 217, "shear_modulus_GPa": 117, "young_modulus_GPa": 298, "poisson_ratio": 0.27, "elastically_stable": true, "elastic_constants_GPa": {"C11": 403, "C12": 124, "C44": 105}, "density_g_per_cm3": 13.0, "hydrostatic_bulk_modulus_GPa": 217, "bulk_modulus_bounds_GPa": [217, 217], "shear_modulus_bounds_GPa": [116, 118], "universal_anisotropy_index": 0.1, "bulk_over_shear_modulus": 1.85, "young_moduli_along_x_y_z_GPa": [344, 344, 344], "linear_compressibilities_along_x_y_z_per_TPa": [1.54, 1.54, 1.54], "longitudinal_sound_speed_km_per_s": 5.35, "transverse_sound_speed_km_per_s": 3.0, "mean_sound_speed_km_per_s": 3.34, "debye_temperature_K": 450, "minimum_lattice_thermal_conductivity_W_per_m_K": 1.3}, "measured": ["The measured bulk modulus is 227 GPa, by x-ray diffraction under pressure, on a polycrystal (Dzivenko, thesis, 2009).", "Crystals usually soften as they warm, so a modulus that is measured at room temperature tends to lie below the true one at 0 K.", "Measured: bulk modulus 227 GPa (powder, compression measurements).", "Measured: bulk modulus 227 GPa (cubic (c-Hf3N4)).", "Measured: density 13.06 g/cm³ (cubic (c-Hf3N4))."], "ground_state": {"method": "r²SCAN", "program": "dft", "energy_above_hull_meV_per_atom": 87, "magnetic_order": "none"}, "notes_on_the_results": {"notes": ["The remaining notes are on the crystal's structure and ground state.", "The crystal lies 87 meV per atom above another structure of this formula, one from OQMD in space group C2/m."]}, "run_times": {"this_property": ["r²SCAN relaxation in a fixed cell for the elastic constants, 2 runs (14 atoms, 5×5×5 k-mesh): 51 s (6 steps) and 76 s (7 steps) on 16 vCPUs (AMD EPYC).", "r²SCAN relaxation in a fixed cell for the elastic constants (14 atoms, 5×5×5 k-mesh, 3 steps): 19 s on 4 vCPUs (AMD EPYC).", "Together these used 35 vCPU-minutes."]}}